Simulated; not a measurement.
{"formula": "Mn2Si", "space_group": "P-62m", "property": "magnetocrystalline anisotropy and orbital moments", "method": {"name": "r²SCAN with spin–orbit coupling, in the projected form, by second variation, summed by tetrahedra, without the spins' canting", "program": "dft", "known_error": "On 20 ferromagnetic metals in our tests, given their measured structures and orders, it had the measured easy direction for 16 and the anisotropy constant within a factor of two for 10, but another order can reverse its sign. r²SCAN has no unique form for spins that can tilt. On 60 random magnets with small cells, in the DFT code but with smearing, older PAW data and coarser k-meshes, the spin–orbit part in its multicollinear form, which we trust less, differed from the projected form's by a median of 21%, and had the other sign for 6."}, "notes": ["These values belong to the calculated collinear order, which may well not be the real one, and another order would have others.", "The anisotropy field is 2K/M, the magnetic hardness is √(K/μ₀M²), and the bound on the energy product is for a coercivity as large as that field.", "The anisotropy is for 0 K, and includes the dipolar energy. We haven't tested the orbital moments against measurements.", "An element's sites are numbered as they come in the structure.", "The remaining notes are on the crystal's structure and ground state.", "r²SCAN can give a metal moments that are too large, or that the real one lacks, and can choose the wrong order.", "r²SCAN's large moments on Mn made several metals' volumes over 5% too large in our tests."], "structure": {"cell": {"a": 6.424, "c": 3.28}, "sites": [["Mn", "3f", 0.3987, 0, 0], ["Mn", "3g", 0.7395, 0, 0.5], ["Si", "1a", 0, 0, 0], ["Si", "2d", "1/3", "2/3", 0.5]], "relaxed_in": "r²SCAN", "starting_structure": "a calculated one from the Open Quantum Materials Database"}, "values": {"anisotropy_constant_MJ_per_m3": 0.065, "anisotropy_energy_meV_per_magnetic_atom": 0.0079, "easy_axis": "c", "direction_is_clear_of_the_k_point_error": true, "anisotropy_field_T": 0.092, "magnetic_hardness_parameter": 0.16, "bound_on_the_energy_product_kJ_per_m3": 123, "spin_magnetisation_T": 1.78, "orbital_moments_μB": {"spins along c": {"Mn1": 0.014, "Mn2": 0.014}, "spins along a": {"Mn1": 0.012, "Mn2": 0.014}}}, "ground_state": {"method": "r²SCAN", "program": "dft", "energy_above_hull_meV_per_atom": 29, "magnetic_order": "ferromagnetic"}, "notes_on_the_results": {"notes": ["Spin–orbit coupling is added to the collinear state by second variation. In r²SCAN the spin moments within atomic spheres are Mn1 3.24, Mn2 2.86, Si1 −0.16, Si2 −0.18 μB.", "The easy axis is c. Spins at right angles to it, along a, cost 0.0079 meV per magnetic atom more, so K = 0.065 MJ/m³, to within about 0.011 from the k-points and how they are summed.", "In meV per magnetic atom, the energy along a less that along c is made of +0.0011 from spin–orbit coupling in second variation with smearing, +0.0002 from removing the smearing and +0.0067 from the dipolar fields between the atoms (without a sample's shape). Half the change in each element's spin–orbit energy is Mn −0.0009, Si +0.0017. That splits what two elements cause together equally between them, and would add up to the first part if second order were exact.", "Orbital moments are means over a site's atoms, projected on orthogonalised (Löwdin) atomic orbitals, in second variation, and positive where parallel to the atom's spin.", "The dipolar part is summed over the spin density of the run without spin–orbit coupling. It leaves out each atom's field on itself, taking an atom to be all the points that lie nearest to it.", "In its projected form, r²SCAN sees the spin density only along the direction that is being tested, so a tilt of the spins away from that direction has no exchange field. Symmetry lets the spins cant when they lie along some of these directions. The projected form leaves out the energy of that canting, which can exceed the whole anisotropy, and reverse its sign.", "The finest k-mesh has 3,168 points. The directions' energies are summed on it by tetrahedra, which have no smearing but converge more slowly with the k-mesh. The density, the spin and orbital moments and the elements' shares have a Gaussian smearing of 0.1 eV. The PAW data and the cutoff, of 528 eV, are the defaults of the DFT code."]}, "run_times": {"this_property": ["r²SCAN single point (9 atoms, 396 k-points, spin-polarised): 16 s on 4 vCPUs (Intel Xeon).", "NumPy and SciPy, dipolar sum over the spin density: 4 s on 4 vCPUs (Intel Xeon).", "r²SCAN single point with force-theorem magnetic anisotropy, continued from the converged state (9 atoms, 396 k-points, 3,168-point k-mesh for the non-self-consistent bands, spin-polarised): 2.4 min on 4 vCPUs (Intel Xeon).", "Together these used 11 vCPU-minutes."]}}